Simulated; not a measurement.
{"formula": "TlCeNiSe3", "space_group": "P2_1/m", "property": "relaxed structure and formation energy", "method": {"name": "r²SCAN+rVV10", "program": "dft", "known_error": "On compounds with a large volume per atom in our tests, it missed measured formation enthalpies by 0.06 eV per atom and volumes by 1.7% on average. Its competing phases and elements may have used any of our builds. Put on one zero, their energies agreed within 0.13 meV per atom in nine of ten, but about one magnetic run in fifty ended in another state."}, "notes": ["A learned potential took the relaxation's first steps, and DFT finished it. No distortion of lower symmetry was looked for, except any that an order of spins or orbitals brings, so the crystal may be unstable against one.", "The hull is built from a list of measured and predicted phases of these elements, in the same method. Most of those were relaxed by a learned potential and then loosely by DFT, which in a few left the potential's cell as it was.", "In our tests the cohesive energies of 22 transition metals missed by 0.4 eV per atom on average, and a compound carries its elements' errors in proportion.", "Without spin–orbit coupling, which lowers free atoms of Tl, Pb, Bi and Po, the cohesive energy is too high.", "A label such as Se1 counts that element's sites, in the structure's order.", "Our list of phases has no other structure of this formula, so none was compared.", "r²SCAN leaves the 4f electron of trivalent Ce at the Fermi level, which can make an insulator a metal. A partly filled 4f shell has several states in r²SCAN, and a calculation can end in one that is up to 0.1 eV per atom above the lowest.", "Without a U, r²SCAN+rVV10 can turn an insulating sulfide or selenide with moments into a metal, as r²SCAN did GaV₄S₈ in our tests, though most such metals had no gap in HSE06 either.", "r²SCAN+rVV10 can give a metal moments that are too large, or that the real one lacks, and can choose the wrong order.", "The moment on Ce is the spin alone, without the orbital moment, which opposes the spin and is usually larger."], "caution": "Some of these results are doubtful; see the notes after them.", "structure": {"cell": {"a": 9.112, "b": 4.119, "c": 9.228, "beta": 105.29}, "sites": [["Tl", "2e", 0.1894, 0.25, 0.2206], ["Ce", "2e", 0.6743, 0.25, 0.1627], ["Ni", "2e", 0.0806, 0.25, 0.585], ["Se", "2e", 0.1089, 0.25, 0.8538], ["Se", "2e", 0.5511, 0.25, 0.8346], ["Se", "2e", 0.8116, 0.25, 0.4838]], "relaxed_in": "r²SCAN+rVV10", "before_relaxation": {"source": "a calculated one from the Alexandria database", "space_group": "P2_1/m", "cell": {"a": 9.243, "b": 4.097, "c": 9.363, "beta": 107.74}, "sites": [["Tl", "2e", 0.1935, 0.25, 0.2228], ["Ce", "2e", 0.6826, 0.25, 0.1656], ["Ni", "2e", 0.0837, 0.25, 0.5798], ["Se", "2e", 0.1107, 0.25, 0.8512], ["Se", "2e", 0.5425, 0.25, 0.8376], ["Se", "2e", 0.8162, 0.25, 0.4841]]}}, "values": {"formation_energy_eV_per_atom": -1.086, "energy_above_hull_meV_per_atom": 86, "cohesive_energy_eV_per_atom": 4.37, "band_gap_eV": 0.0, "states_at_fermi_level_per_eV_per_atom": 0.73, "unenhanced_sommerfeld_coefficient_mJ_per_K2_per_mol_of_atoms": 1.72, "density_g_per_cm3": 6.36, "volume_Å3_per_atom": 27.84, "magnetic_order": "antiferromagnetic", "kind_of_order_is_decided_in_this_method": false, "net_moment_μB_per_formula_unit": 0.0, "dimensions_of_bonding": 3, "is_polar": false, "nearest_neighbours_Å": {"Ni–Se": 2.38, "Ce–Se": 2.89, "Tl–Se": 3.27}, "neighbours": {"Tl": "7 Se at 3.27 to 3.42 Å", "Ce": "6 Se at 2.89 to 2.94 Å [CeSe₆ octahedron, angles 86 to 96°]", "Ni": "4 Se (1 at 2.38, 1 at 2.42 and 2 at 2.44 Å) and 2 Ni at 2.77 Å [NiSe₄ tetrahedron, angles 103 to 115°]", "Se1": "1 Ni at 2.42 Å, 2 Ce at 2.89 Å and 3 Tl (1 at 3.27 and 2 at 3.33 Å)", "Se2": "3 Ce (2 at 2.91 and 1 at 2.94 Å) and 2 Tl at 3.28 Å", "Se3": "3 Ni (1 at 2.38 and 2 at 2.44 Å), 1 Ce at 2.90 Å and 2 Tl at 3.42 Å"}, "shortest_distances_of_other_pairs_Å": {"Ce–Ni": 3.45, "Tl–Ni": 3.75}, "lowest_mixture_of_other_formulas": [{"formula": "TlCeSe2", "space_group": "R-3m", "share_of_atoms": 0.667, "formation_energy_eV_per_atom": -1.577, "structure_is_by_analogy": true}, {"formula": "NiSe", "space_group": "P6_3/mmc", "share_of_atoms": 0.333, "formation_energy_eV_per_atom": -0.36, "structure_is_from": "the Materials Project"}], "energy_above_that_mixture_meV_per_atom": 86}, "notes_on_the_results": {"notes": ["The states at the Fermi level are averaged over about 0.1 eV. Its bands overlap so little that this average may be what gives it most of them, so they and the Sommerfeld coefficient are only rough.", "Through its 7 Se, Tl shares faces with 2 Tl, edges with 2 Tl, 4 Ce and 3 Ni, and corners with 6 Ce and 3 Ni. Through its 6 Se, Ce shares edges with 4 Tl, 4 Ce and 2 Ni, and corners with 6 Tl and 1 Ni. Through its 4 Se, Ni shares edges with 3 Tl, 2 Ce and 2 Ni, and corners with 3 Tl, 1 Ce and 2 Ni (Ni–Se–Ni 115°).", "The formation energy is relative to hcp Tl, fcc Ce, ferromagnetic fcc Ni and trigonal Se.", "The magnetic order is undecided, since the lowest states are too close to rank with confidence.", "Any gap is under 0.05 eV, as the valence and conduction bands touch or nearly do.", "Its bands and formation energy have no values with spin–orbit coupling, since the run with it ended with other moments than the run without, which may or may not be the coupling's doing. Those runs have no gap, with the coupling or without it.", "The calculation leaves out spin–orbit coupling, which would change its few states at the Fermi level."]}, "run_times": {"relaxation_and_ground_state": ["The learned potential PET-OMat, first guess at the structure, which DFT may not use (12 atoms): 11 s on 4 vCPUs (AMD EPYC).", "r²SCAN+rVV10 single point (12 atoms, 32 k-points, spin-polarised): 34 s on 4 vCPUs (Intel Xeon).", "r²SCAN+rVV10 single point, 22 runs (light settings): from 9 s (12 atoms, 100 k-points) to 2.1 min (24 atoms, 50 k-points, spin-polarised) on 16 vCPUs, summing to 12 min.", "r²SCAN+rVV10 relaxation, 5 runs (12 atoms): from 38 s (294 k-points, spin-polarised, 2 steps) to 1.9 min (288 k-points, spin-polarised, 4 steps) on 16 vCPUs (Intel Xeon), summing to 6.1 min.", "r²SCAN+rVV10 single point, 10 runs (spin-polarised, light settings): from 1.7 min (24 atoms, 50 k-points) to 6.9 min (12 atoms, 100 k-points) on 16 vCPUs, summing to 42 min.", "r²SCAN+rVV10 relaxation, with its SCF unconverged, 2 runs (24 atoms, spin-polarised): 5.1 min (64 k-points) and 23 min (144 k-points) on 16 vCPUs.", "r²SCAN+rVV10 relaxation, 2 runs (24 atoms, spin-polarised): 30 min (144 k-points, 2 steps) and 1.7 h (64 k-points, 8 steps) on 32 vCPUs (Intel Xeon).", "r²SCAN+rVV10 relaxation (12 atoms, 288 k-points, spin-polarised, 2 steps): 14 min on 16 vCPUs (Intel Xeon).", "r²SCAN+rVV10 single point with band energies, with its SCF unconverged (24 atoms, 144 k-points, bands at 119 k-points, spin-polarised): 5.8 min on 16 vCPUs (AMD EPYC).", "r²SCAN+rVV10 single point with band energies (24 atoms, 144 k-points, bands at 119 k-points, spin-polarised): 22 min on 32 vCPUs (Intel Xeon).", "r²SCAN+rVV10 single point with density of states (24 atoms, 36 k-points, 288-point k-mesh for the density of states, spin-polarised): 17 min on 16 vCPUs (Intel Xeon).", "r²SCAN+rVV10+SOC single point with density of states (24 atoms, 36 k-points, 288-point k-mesh for the density of states): 84 min on 32 vCPUs (Intel Xeon).", "Together these used 160 vCPU-hours."]}}